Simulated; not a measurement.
{"formula": "CuGe2SiAs4", "space_group": "Fmm2", "property": "plasma frequency and Fermi velocity", "method": {"name": "r²SCAN", "program": "The DFT code and BoltzTraP2 26.3.1", "known_error": "In our tests on 28 metals, its plasma frequencies missed the measured ones by 13% in the median and were mostly too high, most of all in the magnets Fe and FeSn, at 1.7 and 2.6 times the measured."}, "notes": ["BoltzTraP2 interpolated the bands from 550 irreducible k-points. The sums over the Fermi surface are at 300 K, without spin–orbit coupling. The plasma frequency is Drude's, unscreened. All electrons are taken to have one mean free path λ, which isn't calculated. Correlations that make electrons heavier are left out."], "values": {"plasma_frequency_eV": 3.52, "rms_fermi_velocity_1e5_m_per_s": 6.67, "resistivity_times_mean_free_path_1e-16_ohm_m2": 28.4, "lowest_plasma_frequency_eV": 2.06, "highest_plasma_frequency_eV": 5.2, "resistivity_times_mean_free_path_along_best_axis_1e-16_ohm_m2": 14.2, "resistivity_times_mean_free_path_along_worst_axis_1e-16_ohm_m2": 65.8}, "structure": {"cell": {"a": 7.872, "b": 8.383, "c": 10.699}, "sites": [["Cu", "4a", 0, 0, 0], ["Ge", "8b", 0.25, 0.25, 0.2466], ["Si", "4a", 0, 0, 0.5006], ["As", "8c", 0, 0.2501, 0.8896], ["As", "8d", 0.2488, 0, 0.1225]], "relaxed_in": "r²SCAN", "starting_structure": "a calculated one from the Alexandria database"}, "ground_state": {"method": "r²SCAN", "program": "dft", "energy_above_hull_meV_per_atom": 73, "magnetic_order": "none"}, "notes_on_the_results": {"notes": ["The plasma frequency is 5.20 eV along b, 2.43 along a and 2.06 along c, with a root mean square of 3.52. On their own k-mesh, these sums have 0.24 states per eV and atom at the Fermi level.", "The resistivity times λ is 14.2 × 10⁻¹⁶ Ω m² along b, 49.5 along a and 65.8 along c, with a harmonic mean of 28.4."]}, "run_times": {"this_property": ["r²SCAN single point with band energies (8 atoms, 245 k-points, bands at 86 k-points): 34 s on 4 vCPUs (Intel Xeon).", "r²SCAN single point with band energies, 4 runs (8 atoms, 245 k-points): from 12 s (bands at 205 k-points) to 25 s (bands at 320 k-points) on 16 vCPUs (AMD EPYC), summing to 83 s.", "BoltzTraP2, band interpolation and Boltzmann transport, 3 runs (8 atoms, 5 bands): from 5 s (86 irreducible k-points) to 5 s (550 irreducible k-points) on 4 vCPUs (Intel Xeon), summing to 15 s.", "Together these used 25 vCPU-minutes."]}}